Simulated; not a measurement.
{"formula": "RaCoOsO6", "space_group": "P312", "property": "magnetic ordering temperature, exchange couplings and magnons", "method": {"name": "r²SCAN+U (U = 2.3 eV on Co) fit to collinear orders' energies, with a classical Monte Carlo", "program": "The DFT code and UppASD 6.0.2", "known_error": "On oxides and fluorides with a U it was mostly too low, and came within a quarter of the measured ordering temperature for 7 of 9 in our first test but only 1 of 11 in a second, where it gave 0.1 to 2 times the measured one, and it was far too high for a ferromagnetic iodide."}, "notes": ["These values belong to the calculated collinear order, which may well not be the real one, and another order would have others.", "The couplings are from the energies of collinear orders, with the relaxed crystal held. 16 runs were made, in cells of up to 36 atoms. The k-meshes have 36 to 80 points.", "The model leaves out anisotropy, which can hold a collinear order against a small gain.", "The Curie–Weiss temperature is much rougher than an ordering temperature, and can have the wrong sign where couplings compete.", "A coupling's neighbours are the number of such pairs that an atom of its first site has, on average.", "With the same couplings, quantum spins S would have mean-field and Curie–Weiss temperatures (S + 1)/S times as large as these classical ones.", "With a U the couplings and magnons may still be too strong. Classical spins order too low, which can hide that in the temperature.", "The values leave out spin–orbit coupling.", "The remaining notes are on the crystal's structure and ground state.", "Nearly all the compounds of Ra from which the hull is built are copies of like elements' compounds, so a missing competing phase is likelier than usual.", "With spin–orbit coupling a gap in r²SCAN+U is usually too narrow, so it needn't be nearer the real one than the gap without.", "The magnetic orders were compared without spin–orbit coupling, which is strong on Os, and can change which is lowest.", "r²SCAN+U can choose the wrong magnetic order, or give one to a crystal that really has none."], "caution": "Some of these results are doubtful; see the notes after them.", "values": {"neel_temperature_K": null, "mean_field_temperature_K": null, "curie_weiss_temperature_K": -32, "model_keeps_the_order": false, "magnon_bandwidth_meV": null, "mean_spins_with_what_they_induce_μB": {"Os": 1.0}, "chief_couplings": [{"pair": "Os–Os", "distance_Å": 5.1, "neighbours": 6, "spins": "67% opposed", "J_meV": -1.07}, {"pair": "Os–Os", "distance_Å": 5.83, "neighbours": 2, "spins": "opposed", "J_meV": -0.75}, {"pair": "Os–Os", "distance_Å": 7.74, "neighbours": 6, "spins": "33% opposed", "J_meV": -0.06}, {"pair": "Os–Os", "distance_Å": 7.74, "neighbours": 6, "spins": "33% opposed", "J_meV": 0.02}]}, "structure": {"cell": {"a": 5.101, "c": 5.827}, "sites": [["Ra", "1a", 0, 0, 0], ["Co", "1d", "1/3", "2/3", 0.5], ["Os", "1f", "2/3", "1/3", 0.5], ["O", "6l", -0.0009, 0.397, 0.6818]], "relaxed_in": "r²SCAN+U (U = 2.3 eV on Co)", "starting_structure": "a guess, made by putting other elements into another crystal's structure, with its cell estimated from like compounds, by learned potentials and a fit to DFT's volumes"}, "ground_state": {"method": "r²SCAN+U", "program": "dft", "energy_above_hull_meV_per_atom": 12, "magnetic_order": "antiferromagnetic"}, "notes_on_the_results": {"notes": ["They are fitted to E = −Σ J e·e over pairs of unit vectors, so a positive J favours parallel spins. There are 5 couplings, out to 8.8 Å, which take in those of longer bonds. Of the couplings, 1 is too small to tell from none, and taken as none. The fit misses the energies by 0.04 meV per spin, where those energies span 5.9 meV per spin.", "All of one atom's couplings add up to: Os +3.57 meV. In such a sum each counts as positive where it favours this order. In the model, parallel spins lie 5.9 meV per spin above this order, with the structure held.", "Cooled in UppASD, the model ends in a spiral or canted state, 0.55 meV per spin below this order. That gain is 23.5% of the cooled state's energy. In that state the Os–Os pairs at 5.10 Å that are parallel in this order have a mean cosine of −0.50, and the Os–Os pairs at 5.10 Å that are opposed in this order have a mean cosine of −0.50.", "In a classical Monte Carlo (UppASD) the cooled state orders at 10 K, against 18 K in mean field. Since that state isn't the collinear order that was calculated, neither of its temperatures is given as a value.", "The remaining notes are on the crystal's structure and ground state.", "The crystal has moments on Os, which has no U, and in our tests on such compounds the gap in r²SCAN+U was typically a third of HSE06's."]}, "run_times": {"this_property": ["r²SCAN+U single point, 14 runs (spin-polarised): from 79 s (18 atoms, 72 k-points) to 7.2 min (36 atoms, 45 k-points) on 16 vCPUs, summing to 49 min.", "r²SCAN+U single point, 2 runs (18 atoms, 75 k-points, spin-polarised): 1.7 to 4.4 min each on 4 vCPUs.", "UppASD, classical Heisenberg Monte Carlo temperature scan with the model's ground state (2 spins and 20 couplings per cell, supercells of some thousands of spins): 15 s on 16 vCPUs (Intel Xeon).", "Together these used 14 vCPU-hours."]}}